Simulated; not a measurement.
{"formula": "La4PtCu3", "space_group": "Pmm2", "property": "plasma frequency and Fermi velocity", "method": {"name": "r²SCAN", "program": "The DFT code and BoltzTraP2 26.3.1", "known_error": "In our tests on 28 metals, its plasma frequencies missed the measured ones by 13% in the median and were mostly too high, most of all in the magnets Fe and FeSn, at 1.7 and 2.6 times the measured."}, "notes": ["BoltzTraP2 interpolated the bands from 1210 irreducible k-points. The sums over the Fermi surface are at 300 K, without spin–orbit coupling. The plasma frequency is Drude's, unscreened. All electrons are taken to have one mean free path λ, which isn't calculated. Correlations that make electrons heavier are left out.", "These are the figures of the magnetic order that is given, and can change much with that order."], "caution": "The crystal's structure or ground state is in some doubt; see the notes after the results.", "values": {"plasma_frequency_eV": 3.41, "rms_fermi_velocity_1e5_m_per_s": 3.66, "resistivity_times_mean_free_path_1e-16_ohm_m2": 16.9, "lowest_plasma_frequency_eV": 2.83, "highest_plasma_frequency_eV": 3.89, "resistivity_times_mean_free_path_along_best_axis_1e-16_ohm_m2": 13.0, "resistivity_times_mean_free_path_along_worst_axis_1e-16_ohm_m2": 22.9, "spin_polarisation_of_current_percent": -12}, "structure": {"cell": {"a": 4.012, "b": 4.599, "c": 10.94}, "sites": [["La", "1a", 0, 0, 0], ["La", "1b", 0, 0.5, 0.2771], ["La", "1c", 0.5, 0, 0.5048], ["La", "1d", 0.5, 0.5, 0.7761], ["Pt", "1a", 0, 0, 0.7177], ["Cu", "1b", 0, 0.5, 0.5682], ["Cu", "1c", 0.5, 0, 0.2015], ["Cu", "1d", 0.5, 0.5, 0.0732]], "relaxed_in": "r²SCAN", "starting_structure": "a calculated one from the Alexandria database"}, "ground_state": {"method": "r²SCAN", "program": "dft", "energy_above_hull_meV_per_atom": 30, "magnetic_order": "ferromagnetic", "kind_of_order_is_decided_in_this_method": false}, "notes_on_the_results": {"notes": ["The plasma frequency is 3.89 eV along b, 3.41 along a and 2.83 along c, with a root mean square of 3.41.", "The resistivity times λ is 13.0 × 10⁻¹⁶ Ω m² along b, 17.5 along a and 22.9 along c, with a harmonic mean of 16.9.", "The mean plasma frequency is 2.26 eV for the majority spin and 2.54 eV for the minority spin, which add in squares. In these sums the two spins have 0.41 and 0.43 states per eV and atom, with root-mean-square velocities of 3.48 and 3.83 × 10⁵ m/s. With one relaxation time, the current's spin polarisation is 12%, in favour of the minority spin.", "The remaining notes are on the crystal's structure and ground state.", "The magnetic order is undecided, since a rougher run with opposed spins, which are slight within the atomic spheres, ended near or below parallel spins and wasn't followed up. DFT often gives a metal weak moments that the real one lacks, so this one's may not be real."]}, "run_times": {"this_property": ["r²SCAN single point with band energies, 8 runs (8 atoms, 432 k-points, spin-polarised): from 54 s (bands at 72 k-points) to 1.8 min (bands at 605 k-points) on 16 vCPUs (AMD EPYC), summing to 11 min.", "BoltzTraP2, band interpolation and Boltzmann transport, 4 runs (8 atoms, 16 bands): from 5 s (72 irreducible k-points) to 15 s (1,210 irreducible k-points) on 4 vCPUs (AMD EPYC), summing to 34 s.", "Together these used 2.9 vCPU-hours."]}}